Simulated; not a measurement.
{"formula": "Co4RhIr3", "space_group": "C2/m", "property": "Mössbauer parameters", "of": {"nucleus": "193Ir"}, "method": {"name": "r²SCAN", "program": "dft", "known_error": "These runs use the DFT code's usual PAW data, as the ground state did."}, "notes": ["The hyperfine field rests on the calculated magnetic order, leaves out its orbital and dipolar parts, which can be as large, and isn't given as a value. It has hardly been tested at this nucleus, and may be several times off.", "Spin–orbit coupling is left out, which can move the gradients at and beside Ir. In our tests it moved some heavy elements' by next to nothing, and Bi's in Bi₂Se₃ by over half.", "The gradients are those of the magnetic state, whose order, uneven filling of the orbitals or slight distortion can give a site a gradient or an asymmetry that the structure's symmetry forbids.", "Where the asymmetry is near 1, the signs and Vzz's axis say little.", "The remaining notes are on the crystal's structure and ground state.", "r²SCAN puts the magnetic metals Cr, Fe and Co too low in energy beside many of their compounds, so one that has been made can seem unstable, most of all where that element is among its competing phases.", "r²SCAN can give a metal moments that are too large, or that the real one lacks, and can choose the wrong order."], "caution": "The crystal's structure or ground state is in some doubt; see the notes after the results.", "structure": {"cell": {"a": 16.957, "b": 2.648, "c": 4.532, "beta": 94.65}, "sites": [["Co", "4i", 0.1279, 0, 0.3729], ["Co", "4i", 0.2515, 0, 0.733], ["Rh", "2a", 0, 0, 0], ["Ir", "2d", 0, 0.5, 0.5], ["Ir", "4i", 0.3686, 0, 0.1271]], "relaxed_in": "r²SCAN", "starting_structure": "a calculated one from the Alexandria database"}, "values": {"sites": {"Ir1": {"isomer_shift_mm_per_s": 0.7, "quadrupole_splitting_mm_per_s": 0.85, "Vzz_1e21_V_per_m2": 4.88, "asymmetry": 0.9, "Vzz_axis": "at 69° to its shortest bond (to Rh)", "contact_hyperfine_field_T": null}, "Ir2": {"isomer_shift_mm_per_s": 0.66, "quadrupole_splitting_mm_per_s": -0.94, "Vzz_1e21_V_per_m2": -5.61, "asymmetry": 0.76, "Vzz_axis": "along b (towards a neighbouring Ir)", "contact_hyperfine_field_T": null}}, "mean_isomer_shift_mm_per_s": 0.67}, "ground_state": {"method": "r²SCAN", "program": "dft", "energy_above_hull_meV_per_atom": 76, "magnetic_order": "antiferromagnetic", "kind_of_order_is_decided_in_this_method": false}, "notes_on_the_results": {"notes": ["The parameters are for atoms at rest. Velocities are for the γ ray of 73 keV. The splitting has the sign of eQVzz, for the ground level's tabulated quadrupole moment Q of +751 mb (Stone, IAEA, INDC(NDS)-0833, 2021). A site's number counts its element's sites in the structure's order.", "At Ir1 the calculation gives a contact hyperfine field of zero.", "At Ir2 the calculation gives a contact hyperfine field of size 62.3 T.", "By Löwdin's projections in the DFT code, Ir1's d orbitals hold 7.94 electrons, and dxy + dx²−y² − (dxz + dyz)/2 − dz² is −0.14, with z along the axis of Vzz; Ir2's d orbitals hold 8.01 electrons, and dxy + dx²−y² − (dxz + dyz)/2 − dz² is +0.08, with z along the axis of Vzz. These counts move charge from anions to cations, so they compare only between sites with like neighbours, and to about 0.03 electron. A positive imbalance makes Vzz more positive, but uneven p orbitals, which aren't counted, often outweigh it.", "The isomer shift is against Ir metal, from the density at the nucleus by a straight line that is fitted to the measured shifts of 7 sites. So few sites make the known error itself unsure, and five of them are complex ions, which we calculated in salts of our own choice.", "The remaining notes are on the crystal's structure and ground state.", "The magnetic order is undecided, since the lowest states are too close to rank with confidence."]}, "run_times": {"this_property": ["r²SCAN single point with electric field gradients (16 atoms, 864 k-points, spin-polarised): 5.2 min on 16 vCPUs (Intel Xeon).", "r²SCAN single point with electric field gradients on a coarser k-mesh as a check (16 atoms, 468 k-points, spin-polarised): 2.4 min on 16 vCPUs (Intel Xeon).", "r²SCAN single point (16 atoms, 480 k-points, spin-polarised): 2.6 min on 16 vCPUs (AMD EPYC).", "Together these used 2.7 vCPU-hours."]}}